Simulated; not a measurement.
{"formula": "EuSn(AsO4)2", "space_group": "C2/m", "property": "band gap", "method": {"name": "HSE06, without phonons or spin–orbit coupling", "program": "our DFT code", "known_error": "In our tests on three rock-salt chalcogenides of divalent europium, HSE06's gap was 1 to 1.5 eV narrower than the measured one, and we have no test on its other compounds."}, "notes": ["Whether the gap is direct is judged in the zone of the magnetic cell, which is twice as large as the crystal's primitive cell and folds its bands.", "With divalent europium this gap depends on the code: VASP's is usually about 0.3 eV narrower than our DFT code's.", "HSE06 with spin–orbit coupling isn't set up here for magnets.", "Spin–orbit coupling, which is left out, may change this gap.", "The remaining notes are on the crystal's structure and ground state.", "r²SCAN can make the volume of a compound of divalent Eu 5% too small.", "Going by its formulas, the lowest mixture of competing phases holds more trivalent Eu than the crystal does. r²SCAN binds that ion too weakly, and so puts the crystal too low against that mixture, by up to about 50 meV per atom.", "r²SCAN can choose the wrong magnetic order in a metal."], "caution": "The crystal's structure or ground state is in some doubt; see the notes after the results.", "structure": {"cell": {"a": 8.166, "b": 5.553, "c": 7.543, "beta": 93.04}, "sites": [["Eu", "2a", 0, 0, 0], ["Sn", "2c", 0, 0, 0.5], ["As", "4i", 0.3706, 0, 0.7212], ["O", "4i", 0.2469, 0, 0.5351], ["O", "4i", 0.2949, 0, 0.9207], ["O", "8j", 0.0107, 0.2459, 0.2916]], "relaxed_in": "r²SCAN", "starting_structure": "a calculated one, made by putting other elements into a structure from the Materials Project or the Crystallography Open Database and relaxing it with the learned potential PET-OMat"}, "values": {"band_gap_eV": 0.58, "gap_type": "direct", "least_direct_gap_eV": 0.58, "band_gap_with_spin_orbit_eV": null}, "ground_state": {"method": "r²SCAN", "program": "our DFT code", "energy_above_hull_meV_per_atom": 59, "band_gap_eV": 0.0, "band_gap_with_spin_orbit_eV": 0.0, "magnetic_order": "antiferromagnetic", "kind_of_order_is_decided_in_this_method": false}, "notes_on_the_results": {"notes": ["The structure was relaxed as a metal's, since r²SCAN leaves it no gap.", "The remaining notes are on the crystal's structure and ground state.", "The magnetic order is undecided, since the lowest states are too close to rank with confidence.", "r²SCAN puts europium's filled 4f states too high, which often closes a gap. In that functional the crystal's electrons nearly fill whole bands, so the real one may well be a semiconductor.", "Spin–orbit coupling takes the ground state's density of states at the Fermi level from 0.32 to 0.54 per eV per atom. So large a change may come from a sharp peak, and is then unreliable."]}, "run_times": {"this_property": ["Our DFT code, HSE06 single point with band energies, 3 runs (24 atoms, 54 k-points, spin-polarised): from 37 s (bands at 7 k-points) to 1.8 min (bands at 12 k-points) on 32 vCPUs, summing to 3.1 min.", "Our DFT code, PBEsol+U single point, 2 runs (24 atoms, 8 k-points, spin-polarised): 14 to 17 s each on 4 vCPUs (Intel Xeon).", "Our DFT code, PBEsol+U search for the lowest filling of the orbitals (24 atoms, 8 k-points, spin-polarised, light settings): 78 s on 4 vCPUs (Intel Xeon).", "Together these used 1.8 vCPU-hours."]}}